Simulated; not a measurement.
{"fragment": "cyclo[CCH(O)CHCHCH]", "formula": "C5H4O", "face": "Ru(10-15)", "about": "Part of a network of reactions for the thermal atomic layer deposition of Ru on itself. The slab was cut from the crystal at rev-vdW-DF2's lattice (a = 2.711, c = 4.276 Å), and is 7.2 Å thick, with its lowest 50% of atoms held. It has narrow (0001) terraces, between steps of both close-packed sorts. In rev-vdW-DF2's tests of this slab with Cl, CO and an adatom, a finer k-mesh than the energies' moved an energy of adsorption by up to 0.01 eV (0.6%), a wider cell (where the site was the same) by 0.01 eV (0.6%), and more held layers by 0.13 eV (7.0%), where the percentages are of those energies' mean size.", "method": "Plane-wave PAW DFT. rev-vdW-DF2 made the structures and vibrations, from starts that learned potentials proposed, and r²SCAN+rVV10, optB88-vdW and RPBE are single points on those structures. optB88-vdW is close kin to rev-vdW-DF2, so their agreement shows little, and RPBE has no dispersion, so it binds large fragments too weakly. A star marks what is adsorbed. Each fragment is alone in its cell on a clean face, where a film that grows is crowded and rough. Energies are electronic, with no zero-point energy unless they say so. The slab is Ru80, with its lowest 40 atoms held, in a cell of 1.35 nm² by 22.5 Å, with a dipole correction. Its k-mesh is 2×2 shifted for structures and 3×3 for energies, which are extrapolated from a Gaussian smearing of 0.2 eV. Each energy had a search for lower electronic states. rev-vdW-DF2's also tested for a magnet, and the other methods have spin only where it found one. Free molecules and solids were relaxed in rev-vdW-DF2 too, in cells and meshes of their own, and each method has one cutoff for them and the slab. Atoms count as bonded within 1.22 times the sum of their covalent radii plus 0.1 Å, and hollows of different stacking aren't told apart. Wavenumbers are with the slab held still, so by the reduced mass the stretch of a bond to one of its atoms is too low, by up to about half where that atom is much the lighter.", "search": "The learned potential PET-MAD relaxed 112 starts, which were made by docking it at random sites. It then tried 96 changes to the lowest. Another learned potential relaxed 144 more starts. DFT relaxed 4 of the proposed structures.", "known_errors": ["Against 9 binding energies of H, O and small molecules on Ru, Rh and Ir, derived from measurements, the mean absolute error was 0.33 eV (29% of the mean size) in rev-vdW-DF2, 0.49 (43%) in r²SCAN+rVV10, 0.33 (29%) in optB88-vdW and 0.29 (25%) in RPBE. In rev-vdW-DF2, all of them were too strong. RPBE's error is mostly that of NH₃ and two alkanes, which it binds too weakly or not at all. In rev-vdW-DF2, 7 differences between them of over 0.2 eV (0.61 on average) were 25% off, and 100% had the right sign. So rev-vdW-DF2 missed our pass mark (0.2 eV and 25%, with differences under 50% off and 85% right in sign). Trends between faces are barely tested. No measured case had a halogen, a precursor or a large ligand, or was on Mo or a compound.", "A random 75 early fragments were searched again, about three times as hard and from another seed. In rev-vdW-DF2 that found a state over 0.1 eV lower (3% of a mean formation energy) in 6 of them, by at most 0.8 eV. The larger ones among them had had about 50 to 65 starts on PET-MAD, where later ones have 112."], "first_starts_that_became_something_else_on_PET-MAD": {"cyclo[C(O)CCHCHCH]* + H*": 14, "CCHCHCHCO* + H*": 6, "CCHCHCHCHO*": 4, "CHCHCHC* + CO* + H*": 1, "others": 5}, "formation_energy_eV": {"reaction": "H2O(g) + 5 CH4(g) → cyclo[CCH(O)CHCHCH]* + 9 H2(g)", "rev-vdW-DF2": 4.49, "r²SCAN+rVV10": 5.0, "optB88-vdW": 4.58, "RPBE": 7.01, "range": "2.52 eV, 48% of their mean size (0.51 eV without RPBE)", "signs": "agree"}, "in_rev-vdW-DF2": {"bonded": "O to 2 Ru; C to 2 Ru; C to 1 Ru (×3)", "bonds_to_the_slab_Å": {"O1–Ru(s)": [2.07, 2.13], "C4–Ru(s)": [2.04, 2.15], "C5–Ru(s)": [2.33], "C7–Ru(s)": [2.34], "C9–Ru(s)": [2.15]}, "own_bonds_Å": {"O1–C2": 1.42, "C2–C4": 1.53, "C4–C5": 1.47, "C5–C7": 1.44, "C2–C9": 1.54, "C7–C9": 1.48}, "bader_charge_e": -1.08, "bader_charges_e": {"O1": -0.99, "C2": 0.5, "C4": -0.32, "C5": -0.13, "C7": -0.14, "C9": -0.15}, "work_function_eV": {"clean": 4.87, "with_it": 4.53}, "d_band_centre_of_the_bonded_atoms_when_clean_eV": -1.46, "largest_move_of_a_slab_atom_Å": 0.11, "wavenumbers_cm-1": "129 197 247 267 333 363 422 473 543 598 681 696 725 803 876 919 939 984 1008 1014 1071 1130 1208 1252 1264 1281 2817 2995 3042 3060", "poses_and_their_eV_above_it_on_the_structures_mesh": [["O to 2 Ru; C to 2 Ru; C to 1 Ru (×3)", 0.0], ["O to 2 Ru; C to 2 Ru (×2); C to 1 Ru (×2)", 0.15], ["O to 1 Ru; C to 2 Ru (×2); C to 1 Ru (×2)", 0.34]], "structure_Å": "O1 0.00 0.00 0.65; C2 -0.33 -1.23 1.28; H3 0.03 -1.15 2.33; C4 0.29 -2.48 0.63; C5 -0.61 -3.59 1.00; H6 -0.25 -4.58 1.29; C7 -1.88 -3.05 1.40; H8 -2.55 -3.57 2.09; C9 -1.83 -1.57 1.28; H10 -2.45 -1.01 1.99; Ru(s) -0.44 0.13 -1.43; Ru(s) 1.87 0.36 -0.15; Ru(s) -0.12 -2.59 -1.47; Ru(s) 2.17 -2.37 -0.15; Ru(s) -2.16 -4.13 -0.66; Ru(s) -2.52 -1.46 -0.76"}, "run_times": ["a search for a fragment's poses with the learned potential PET-MAD (90 atoms): 674 s on 16 vCPUs (AMD EPYC).", "relaxations with a learned potential, and not DFT (90 atoms): 28 s on one shared H100.", "rev-vdW-DF2 relaxation of a slab, 5 runs (80 to 90 atoms): 45 to 449 s each on 16 vCPUs (AMD EPYC, Intel Xeon).", "rev-vdW-DF2 single point on a slab, with a search for lower electronic states, 3 runs (80 to 90 atoms): 29 to 680 s each on 16 vCPUs (AMD EPYC, Intel Xeon).", "r²SCAN+rVV10 single point on a slab, with a search for lower electronic states, 2 runs (80 to 90 atoms): 156 to 713 s each on 16 vCPUs (AMD EPYC, Intel Xeon).", "optB88-vdW single point on a slab, with a search for lower electronic states, 2 runs (80 to 90 atoms): 54 to 197 s each on 16 vCPUs (AMD EPYC, Intel Xeon).", "RPBE single point on a slab, with a search for lower electronic states, 2 runs (80 to 90 atoms): 37 to 58 s each on 16 vCPUs (AMD EPYC).", "rev-vdW-DF2 force constants of an adsorbate by finite differences in the DFT code, 2 runs (90 atoms): 923 to 2,012 s each on 16 vCPUs (Intel Xeon)."]}